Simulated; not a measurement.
{"formula": "CaIn2F8", "space_group": "C2/m", "property": "infrared spectrum", "method": {"name": "r²SCAN, from the harmonic vibrations at Γ and the Born charges", "program": "dft", "known_error": "In our tests of r²SCAN on 200 measured infrared and Raman lines of 41 crystals, half of the frequencies were within 1.6% and nine in ten within 7%, soft ones worst, but no intensity was compared with a measurement."}, "notes": ["By symmetry, the optical modes are 9Ag + 6Bg, seen in Raman spectra alone; and 6Au + 9Bu, seen in infrared spectra alone.", "Only a few kinds of bond are examined in naming a mode's motion, so it may also stretch others.", "The lines are at their harmonic, transverse frequencies. Stability away from Γ wasn't calculated. Intensities are areas, averaged over directions and for a mole of the formula as it's written. A relative one has the largest as 100, and is null where symmetry forbids the line. Brackets give the direction of the field that is absorbed. Only the main shares of the kinetic energy are given.", "The remaining notes are on the crystal's structure and ground state.", "The gap of a halide in r²SCAN is typically 25 to 35% too narrow, by our tests."], "caution": "Some of these results are doubtful; see the notes after them.", "values": {"infrared_active_lines": 15, "strongest_line_cm-1": 361, "its_intensity_km_per_mol": 493, "total_intensity_km_per_mol": 2643, "highest_polar_longitudinal_frequency_cm-1": 628, "lines": [{"frequency_cm-1": 67, "symmetry": "Au (∥ b)", "relative_intensity": 5, "raman_active": false, "kinetic_energy": "F 97%"}, {"frequency_cm-1": 75, "symmetry": "Bg", "relative_intensity": null, "raman_active": true, "kinetic_energy": "F 99%"}, {"frequency_cm-1": 85, "symmetry": "Ag", "relative_intensity": null, "raman_active": true, "kinetic_energy": "F 85%, In 15%"}, {"frequency_cm-1": 111, "symmetry": "Bg", "relative_intensity": null, "raman_active": true, "kinetic_energy": "F 98%"}, {"frequency_cm-1": 127, "symmetry": "Au (∥ b)", "relative_intensity": 46, "raman_active": false, "kinetic_energy": "Ca 51%, F 48%"}, {"frequency_cm-1": 132, "symmetry": "Bu (⊥ b)", "relative_intensity": 23, "raman_active": false, "kinetic_energy": "F 85%"}, {"frequency_cm-1": 135, "symmetry": "Ag", "relative_intensity": null, "raman_active": true, "kinetic_energy": "In 78%, F 22%"}, {"frequency_cm-1": 180, "symmetry": "Au (∥ b)", "relative_intensity": 18, "raman_active": false, "kinetic_energy": "F 40%, In 31%, Ca 29%"}, {"frequency_cm-1": 192, "symmetry": "Bg", "relative_intensity": null, "raman_active": true, "kinetic_energy": "F 67%, In 33%"}, {"frequency_cm-1": 194, "symmetry": "Ag", "relative_intensity": null, "raman_active": true, "kinetic_energy": "F 55%, In 45%"}, {"frequency_cm-1": 199, "symmetry": "Bu (⊥ b)", "relative_intensity": 40, "raman_active": false, "kinetic_energy": "F 81%"}, {"frequency_cm-1": 207, "symmetry": "Ag", "relative_intensity": null, "raman_active": true, "kinetic_energy": "F 58%, In 42%"}, {"frequency_cm-1": 229, "symmetry": "Bg", "relative_intensity": null, "raman_active": true, "kinetic_energy": "In 61%, F 39%"}, {"frequency_cm-1": 234, "symmetry": "Au (∥ b)", "relative_intensity": 0, "raman_active": false, "kinetic_energy": "F 91%"}, {"frequency_cm-1": 249, "symmetry": "Bu (⊥ b)", "relative_intensity": 15, "raman_active": false, "kinetic_energy": "Ca 64%, F 24%"}, {"frequency_cm-1": 276, "symmetry": "Bu (⊥ b)", "relative_intensity": 28, "raman_active": false, "kinetic_energy": "Ca 59%, F 34%"}, {"frequency_cm-1": 286, "symmetry": "Au (∥ b)", "relative_intensity": 6, "raman_active": false, "kinetic_energy": "F 98%"}, {"frequency_cm-1": 294, "symmetry": "Bg", "relative_intensity": null, "raman_active": true, "kinetic_energy": "F 100%", "motion": "stretches In–F"}, {"frequency_cm-1": 299, "symmetry": "Ag", "relative_intensity": null, "raman_active": true, "kinetic_energy": "F 98%", "motion": "stretches In–F"}, {"frequency_cm-1": 303, "symmetry": "Bu (⊥ b)", "relative_intensity": 55, "raman_active": false, "kinetic_energy": "F 63%, Ca 27%", "motion": "stretches In–F"}, {"frequency_cm-1": 331, "symmetry": "Bu (⊥ b)", "relative_intensity": 31, "raman_active": false, "kinetic_energy": "F 75%, In 20%", "motion": "stretches In–F"}, {"frequency_cm-1": 361, "symmetry": "Au (∥ b)", "relative_intensity": 100, "raman_active": false, "kinetic_energy": "F 89%", "motion": "stretches In–F"}, {"frequency_cm-1": 373, "symmetry": "Bu (⊥ b)", "relative_intensity": 30, "raman_active": false, "kinetic_energy": "F 84%", "motion": "stretches In–F"}, {"frequency_cm-1": 405, "symmetry": "Ag", "relative_intensity": null, "raman_active": true, "kinetic_energy": "F 96%", "motion": "stretches In–F"}, {"frequency_cm-1": 419, "symmetry": "Bg", "relative_intensity": null, "raman_active": true, "kinetic_energy": "F 97%", "motion": "stretches In–F"}, {"frequency_cm-1": 422, "symmetry": "Ag", "relative_intensity": null, "raman_active": true, "kinetic_energy": "F 98%", "motion": "stretches In–F"}, {"frequency_cm-1": 451, "symmetry": "Ag", "relative_intensity": null, "raman_active": true, "kinetic_energy": "F 95%", "motion": "stretches In–F"}, {"frequency_cm-1": 469, "symmetry": "Bu (⊥ b)", "relative_intensity": 48, "raman_active": false, "kinetic_energy": "F 92%", "motion": "stretches In–F"}, {"frequency_cm-1": 552, "symmetry": "Bu (⊥ b)", "relative_intensity": 88, "raman_active": false, "kinetic_energy": "F 89%", "motion": "stretches In–F"}, {"frequency_cm-1": 568, "symmetry": "Ag", "relative_intensity": null, "raman_active": true, "kinetic_energy": "F 93%", "motion": "stretches In–F"}]}, "structure": {"cell": {"a": 8.886, "b": 6.689, "c": 5.512, "beta": 103.21}, "sites": [["Ca", "2a", 0, 0, 0], ["In", "4i", 0.3192, 0, 0.5561], ["F", "4i", 0.1883, 0, 0.811], ["F", "4i", 0.438, 0, 0.2683], ["F", "8j", 0.1433, 0.1921, 0.3206]], "relaxed_in": "r²SCAN", "starting_structure": "a calculated one from the Alexandria database"}, "ground_state": {"method": "r²SCAN", "program": "dft", "energy_above_hull_meV_per_atom": 33, "magnetic_order": "none"}, "notes_on_the_results": {"notes": ["The second strongest line, at 552 cm⁻¹, is 88% as strong as the strongest, so a small error could make them change places.", "The Born charges, as means over directions and each element's atoms, are 2.48 for Ca, 3.16 for In and −1.10 for F. A line's dipole needn't follow from the mean Born charges, since their principal values run from −1.80 to −0.68 for F."]}, "run_times": {"this_property": ["r²SCAN DFPT Γ-point phonons, permittivity and Born charges with their ground state (11 atoms, 60 k-points, further k-points of its own for the field's response): 20 s on 16 vCPUs (AMD EPYC)."]}}